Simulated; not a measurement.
{"formula": "Mg2InSn3", "space_group": "P4/mmm", "property": "Bader charges", "method": {"name": "r²SCAN, with Bader's analysis of the density", "program": "our DFT code", "known_error": "In our tests on over 100 crystals, our DFT code's and VASP's mean charges of an element differed by 0.01 e in the median, and by about 0.3 e at most, in perchlorates, where our DFT code's match a calculation with all the electrons."}, "notes": ["Sites are numbered by element in the order of the structure's list, and are given only where an element's atoms differ by 0.05 e or more.", "A Bader charge is not an oxidation state: in a salt it's usually smaller, and in an alloy it also counts how the atoms share the space.", "Our own script averages the atoms' charges, and gives any maximum of the density on a bond between two like atoms of a non-metal or metalloid to those atoms.", "Electrons between the atoms, as in an electride, count as an atom's unless the density has a maximum there.", "The values leave out spin–orbit coupling.", "The remaining notes are on the crystal's structure and ground state.", "r²SCAN puts grey tin, the reference for Sn, about 0.1 eV per atom too far below white tin, the metal (against the real difference in Mehl et al., arXiv:2010.07168). So a metal's formation energy can be about 0.1 eV too high for each Sn atom, as our fit to measured intermetallics also finds, with a wide scatter. That changes its energy above the hull only where elemental Sn is a competing phase."], "structure": {"cell": {"a": 3.26, "c": 14.044}, "sites": [["Mg", "2g", 0, 0, 0.3441], ["In", "1a", 0, 0, 0], ["Sn", "1d", 0.5, 0.5, 0.5], ["Sn", "2h", 0.5, 0.5, 0.1898]], "relaxed_in": "r²SCAN", "starting_structure": "a calculated one from the Alexandria database"}, "values": {"mean_charges_e": {"Mg": 1.46, "In": 0.17, "Sn": -1.03}, "charges_of_unlike_sites_e": {"Sn1": -1.42, "Sn2": -0.83}, "mean_basin_volumes_Å3": {"Mg": 7.9, "In": 26.4, "Sn": 35.7}}, "ground_state": {"method": "r²SCAN", "program": "our DFT code", "energy_above_hull_meV_per_atom": 121, "magnetic_order": "none"}, "run_times": {"this_property": ["Our DFT code, r²SCAN single point with Bader charges (6 atoms, 576 k-points): 15 s on 4 vCPUs (AMD EPYC)."]}}